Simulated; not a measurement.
{"formula": "Rb4Ta2S11", "space_group": "Pca2_1", "property": "orbital make-up of the electronic states", "method": {"name": "r²SCAN+rVV10, with Löwdin's projections of the states", "program": "our DFT code", "known_error": "In our tests on 61 crystals, our DFT code and VASP agreed within 0.05 eV on a centre and 1 point on a share nine times in ten, but another choice of orbitals often changes a share by 10 to 60% of itself, and typically moves a centre by 0.1 eV, or by 0.3 for an early metal's d and 0.7 for a metal's p."}, "notes": ["Our DFT code projects the states on free atoms' orbitals, made orthogonal by Löwdin's method, and our own script averages over energy, so counts and shares are approximate.", "A shell's centre is the mean energy of the middle 80% of its filled states, over all its element's atoms, and its marks are the means around their 10% and 90% points. Its count includes its share of the bonds, so a formally empty shell has one too.", "Energies are from the valence-band top, and states are counted down to −17 eV. A shell may have gaps between its marks, so its centre is a mean and needn't be a level. Weight in a distant band can pull a mark far out, and the centre too.", "The shares of the highest filled and the lowest empty state are means over any states that are degenerate with them. Those within 0.3 eV can differ, since a flatter band nearby can outweigh that state.", "The rest of the states lies in shells that aren't named, such as most elements' outer s, or in no orbital, as between the atoms. Most metals' empty p shells aren't projected on, so their neighbours' counts and shares take in part of that weight.", "These states are calculated without spin–orbit coupling, which would split Rb 4p and Ta 5d.", "The remaining notes are on the crystal's structure and ground state.", "The gap in r²SCAN+rVV10 is typically 20 to 30% too narrow, by our tests."], "structure": {"cell": {"a": 13.383, "b": 7.676, "c": 18.042}, "sites": [["Rb", "4a", 0.0405, 0.2006, 0], ["Rb", "4a", 0.0784, 0.1804, 0.3008], ["Rb", "4a", 0.21, 0.808, 0.1518], ["Rb", "4a", 0.2307, 0.6552, 0.9006], ["Ta", "4a", 0.0715, 0.2613, 0.7457], ["Ta", "4a", 0.1244, 0.2151, 0.5588], ["S", "4a", 0.0238, 0.4681, 0.6453], ["S", "4a", 0.0327, 0.0347, 0.6513], ["S", "4a", 0.0413, 0.751, 0.0046], ["S", "4a", 0.0663, 0.4087, 0.4562], ["S", "4a", 0.0718, 0.7457, 0.3096], ["S", "4a", 0.1067, 0.5727, 0.7323], ["S", "4a", 0.1692, 0.023, 0.8012], ["S", "4a", 0.1885, 0.2629, 0.8519], ["S", "4a", 0.1925, 0.9969, 0.4935], ["S", "4a", 0.2493, 0.2416, 0.6609], ["S", "4a", 0.2365, 0.4183, 0.0743]], "relaxed_in": "r²SCAN+rVV10", "starting_structure": "a calculated one from the Materials Project"}, "values": {"filled_shells": {"Rb 4p": {"electrons_per_atom": 6.0, "centre_eV": -10.39, "lower_mark_eV": -11.1, "upper_mark_eV": -10.1}, "Ta 5d": {"electrons_per_atom": 3.7, "centre_eV": null, "lower_mark_eV": null, "upper_mark_eV": -1.5}, "S 3p": {"electrons_per_atom": 4.5, "centre_eV": -2.66, "lower_mark_eV": -5.7, "upper_mark_eV": -0.3}}, "shares_within_0.3_eV_of_the_valence_band_top_percent": {"S 3p": 95, "Ta 5d": 2, "the rest": 3}, "shares_within_0.3_eV_of_the_conduction_band_bottom_percent": {"Ta 5d": 45, "S 3p": 39, "the rest": 16}, "shares_of_the_highest_filled_state_percent": {"S 3p": 96, "Ta 5d": 1, "the rest": 3}, "shares_of_the_lowest_empty_state_percent": {"Ta 5d": 49, "S 3p": 32, "the rest": 20}}, "ground_state": {"method": "r²SCAN+rVV10", "program": "our DFT code", "energy_above_hull_meV_per_atom": 3, "magnetic_order": "none"}, "notes_on_the_results": {"notes": ["Part of Ta 5d lies far down, among the s bands, which pull its lower mark down to −10.5 eV, and can pull its centre too, which comes out at −3.52 eV, so neither is given as a value.", "The highest energy at which Rb 4p holds most of the states is −9.96 eV, and the next band begins 4.60 eV above that."]}, "run_times": {"this_property": ["Our DFT code, r²SCAN+rVV10 single point with density of states (68 atoms, 36 k-points, 120-point k-mesh for the density of states): 23 min on 16 vCPUs (Intel Xeon)."]}}